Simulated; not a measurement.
{"formula": "HfNi4Al", "space_group": "F-43m", "property": "relaxed structure and formation energy", "method": {"name": "r²SCAN", "program": "dft", "known_error": "On alloys and other crystals with few anions or none in our tests, it missed measured formation enthalpies by 0.05 eV per atom and volumes by 1.5% on average. Its competing phases and elements may have used any of our builds. Put on one zero, their energies agreed within 0.13 meV per atom in nine of ten, but about one magnetic run in fifty ended in another state."}, "notes": ["A learned potential took the relaxation's first steps, and DFT finished it. No distortion of lower symmetry was looked for, except any that an order of spins or orbitals brings, so the crystal may be unstable against one.", "The values with spin–orbit coupling rest on a further run, with no atom moved. All the others leave it out.", "The hull is built from a list of measured and predicted phases of these elements, in the same method. Most of those were relaxed by a learned potential and then loosely by DFT, which in a few left the potential's cell as it was.", "In our tests the cohesive energies of 22 transition metals missed by 0.4 eV per atom on average, and a compound carries its elements' errors in proportion.", "The states at the Fermi level are averaged over about 0.1 eV.", "The formation energy is relative to hcp Hf, ferromagnetic fcc Ni and fcc Al.", "Our list of phases has no other structure of this formula, so none was compared."], "values": {"formation_energy_eV_per_atom": -0.484, "energy_above_hull_meV_per_atom": 75, "cohesive_energy_eV_per_atom": 5.25, "band_gap_eV": 0.0, "states_at_fermi_level_per_eV_per_atom": 0.61, "unenhanced_sommerfeld_coefficient_mJ_per_K2_per_mol_of_atoms": 1.43, "density_g_per_cm3": 9.69, "volume_Å3_per_atom": 12.57, "magnetic_order": "none", "formation_energy_with_spin_orbit_eV_per_atom": -0.485, "band_gap_with_spin_orbit_eV": 0.0, "states_at_fermi_level_with_spin_orbit_per_eV_per_atom": 0.63, "dimensions_of_bonding": 3, "is_polar": false, "nearest_neighbours_Å": {"Ni–Ni": 2.36, "Hf–Ni": 2.78, "Ni–Al": 2.78}, "neighbours": {"Hf": "12 Ni at 2.78 Å and 4 Al at 2.90 Å", "Ni": "6 Ni (3 at 2.36 and 3 at 2.38 Å), 3 Al at 2.78 Å and 3 Hf at 2.78 Å [icosahedron]", "Al": "12 Ni at 2.78 Å and 4 Hf at 2.90 Å"}, "lowest_mixture_of_other_formulas": [{"formula": "HfNi3", "space_group": "P6_3/mmc", "share_of_atoms": 0.667, "formation_energy_eV_per_atom": -0.501}, {"formula": "NiAl", "space_group": "Pm-3m", "share_of_atoms": 0.333, "formation_energy_eV_per_atom": -0.676, "structure_is_from": "the Materials Project"}], "energy_above_that_mixture_meV_per_atom": 75}, "structure": {"cell": {"a": 6.707}, "sites": [["Hf", "4a", 0, 0, 0], ["Ni", "16e", 0.6244, 0.6244, 0.6244], ["Al", "4c", 0.25, 0.25, 0.25]], "relaxed_in": "r²SCAN", "before_relaxation": {"source": "a calculated one from the Alexandria database", "space_group": "F-43m", "cell": {"a": 6.77}, "sites": [["Hf", "4a", 0, 0, 0], ["Ni", "16e", 0.6245, 0.6245, 0.6245], ["Al", "4c", 0.25, 0.25, 0.25]]}}, "notes_on_the_results": {"notes": ["No lower state came from starting with parallel or opposed spins."]}, "run_times": {"relaxation_and_ground_state": ["The learned potential PET-OMat, first guess at the structure, which DFT may not use (6 atoms): 14 s on 4 vCPUs (Intel Xeon).", "r²SCAN single point, 12 runs: from 4 s (6 atoms, 432 k-points, light settings) to 39 s (12 atoms, 216 k-points, spin-polarised, light settings) on 4 vCPUs, summing to 3.0 min.", "r²SCAN relaxation (6 atoms, 8×8×8 k-mesh, 5 steps): 7 s on 4 vCPUs (AMD EPYC).", "r²SCAN single point with band energies (6 atoms, 9×9×9 k-mesh, bands at 108 k-points): 10 s on 4 vCPUs (AMD EPYC).", "r²SCAN single point with density of states (6 atoms, 6×6×6 k-mesh, 12×12×12 k-mesh for the density of states): 9 s on 4 vCPUs (AMD EPYC).", "r²SCAN+SOC single point with density of states (6 atoms, 6×6×6 k-mesh, 12×12×12 k-mesh for the density of states): 9 s on 16 vCPUs (Intel Xeon).", "Together these used 17 vCPU-minutes."]}}